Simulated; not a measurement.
{"formula": "Ga2(TeO3)3·3H2O", "space_group": "R3c", "property": "effective masses", "method": {"name": "r²SCAN without spin–orbit coupling or phonons, as the bare bands' conductivity masses, averaged over each edge's carriers at 300 K", "program": "The DFT code and BoltzTraP2 26.3.1", "known_error": "We have no test on bands as narrow as its holes', whose masses depend strongly on the functional, and whose real carriers often hop as small polarons, while in our tests the electrons' masses of 12 semiconductors were 8% off HSE06's."}, "notes": ["A carrier's mass is the harmonic mean over directions.", "The distance to the next band is the least at one k-point, among the states within 0.1 eV of the edge.", "Spin–orbit coupling on its heavy atoms can change the masses markedly.", "Coordinates of k are in the reciprocal axes of the conventional cell.", "The remaining notes are on the crystal's structure and ground state.", "The gap in r²SCAN is typically 20 to 30% too narrow, by our tests."], "caution": "Some of these results are doubtful; see the notes after them.", "values": {"electron_mass_mₑ": 2.1, "electron_masses_by_direction_mₑ": {"in the ab plane": 2.0, "along c": 2.4}, "electron_density_of_states_mass_mₑ": 2.8, "effective_density_of_conduction_states_at_300_K_per_cm3": 1.2e+20, "conduction_bottom_at": "near k = (0, 0, 0.4)", "distance_to_the_next_conduction_band_eV": 0.15, "hole_mass_mₑ": 8.9, "hole_masses_by_direction_mₑ": {"in the ab plane": 11, "along c": 6.3}, "hole_density_of_states_mass_mₑ": 18, "effective_density_of_valence_states_at_300_K_per_cm3": 1.9e+21, "valence_top_at": "near k = (0.4, 0, 0.4)", "distance_to_the_next_valence_band_eV": 0.0}, "structure": {"cell": {"a": 9.426, "c": 19.971}, "sites": [["Ga", "6a", 0, 0, 0], ["Ga", "6a", 0, 0, 0.2449], ["H", "18b", 0.038, 0.4534, 0.1151], ["H", "18b", 0.1034, 0.1854, 0.393], ["Te", "18b", 0.1488, 0.3882, 0.2865], ["O", "18b", 0.0433, 0.1819, 0.4337], ["O", "18b", 0.0364, 0.1915, 0.7992], ["O", "18b", 0.177, 0.4785, 0.7165], ["O", "18b", 0.1775, 0.4839, 0.8551]], "relaxed_in": "r²SCAN", "starting_structure": "a measured one from the Crystallography Open Database"}, "ground_state": {"method": "r²SCAN", "program": "dft", "energy_above_hull_meV_per_atom": 15, "magnetic_order": "none"}, "notes_on_the_results": {"notes": ["HSE06 puts the conduction bottom at Γ, so the electrons' masses may differ from these.", "HSE06 puts the valence top at Γ, so the holes' masses may differ from these."]}, "run_times": {"this_property": ["r²SCAN single point with band energies, 5 runs (46 atoms, 3×3×3 k-mesh): from 13 s (bands at 19 k-points) to 3.5 min (bands at 320 k-points) on 16 vCPUs (AMD EPYC), summing to 9.2 min.", "r²SCAN single point with band energies (46 atoms, 3×3×3 k-mesh, bands at 2 k-points): 25 s on 4 vCPUs (AMD EPYC).", "BoltzTraP2, band interpolation and Boltzmann transport (46 atoms, 11 bands, 252 irreducible k-points): 4 s on 4 vCPUs (AMD EPYC).", "Together these used 2.5 vCPU-hours."]}}